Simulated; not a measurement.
{"formula": "NaCl", "space_group": "Fm-3m", "property": "a first look at the phonon spectrum and its stability", "method": {"name": "harmonic phonons in a learned potential, starting from the crystal as relaxed in r²SCAN", "program": "the learned potential PET-OMAD", "settings": {"potential": "PET-OMAD"}, "run_in": "PET-OMAD", "by_quantity": ["standard entropy: PET-OMAD, harmonic, on a structure that the potential relaxed and DFT didn't, at 298 K", "heat capacity: PET-OMAD, harmonic, at constant volume, on a structure that the potential relaxed and DFT didn't, at 298 K", "highest phonon at Γ without LO–TO splitting: PET-OMAD, harmonic, on a structure that the potential relaxed and DFT didn't"], "in_general": "The potential, and not DFT, relaxes the crystal. Force constants come from moving each atom in a supercell. A potential has no electric fields or spins, so the LO–TO splitting is missing. In PET-MAD, 14 of 217 non-magnetic crystals known at room temperature have imaginary modes, and nine in ten of the stable ones' entropies lie within 8% of measured ones (CRC Handbook; Robie and Hemingway, 1995). The potential gives the forces, and no DFT is run. Our own scripts relax the crystal, and find the force constants and frequencies at the calculated wavevectors. phonopy interpolates, and the scripts sum over its modes."}, "notes": ["Dispersion: every mode's frequency in cm⁻¹ along three lines from Γ, in the reciprocal axes of the conventional cell, up to the wave that doubles the primitive cell. A point with * is interpolated."], "values": {"has_no_imaginary_phonon_by_a_learned_potential": true, "lowest_optical_phonon_at_Γ_(negative_if_imaginary)_by_a_learned_potential_in_cm⁻¹": 167, "highest_phonon_at_Γ_without_the_LO_shift_by_a_learned_potential_in_cm⁻¹": 167, "lowest_phonon_among_the_waves_that_double_the_cell_(negative_if_imaginary)_by_a_learned_potential_in_cm⁻¹": 81, "most_imaginary_phonon_(negative_or_0_if_there_is_none)_by_a_learned_potential_in_cm⁻¹": 0, "top_of_the_phonon_spectrum_by_a_learned_potential_in_cm⁻¹": 247, "mean_phonon_frequency_by_a_learned_potential_in_cm⁻¹": 141, "ratio_of_the_lowest_phonon_gap's_upper_edge_to_its_lower_(1_if_there_is_no_gap)_by_a_learned_potential": 1, "zero-point_energy_by_a_learned_potential_in_meV_per_atom": 26.3, "vibrational_entropy_at_298_K_by_a_learned_potential_in_J/(K·mol_of_atoms)": 36.3, "harmonic_heat_capacity_at_298_K_by_a_learned_potential_in_J/(K·mol_of_atoms)": 23.9}, "structure": {"cell": {"a": 5.606}, "sites": [["Na", "4a", 0, 0, 0], ["Cl", "4b", 0.5, 0.5, 0.5]], "relaxed_in": "r²SCAN", "starting_structure": "a measured one from the Crystallography Open Database"}, "notes_on_the_results": {"notes": ["Harmonic phonons in the learned potential PET-OMAD, which learned PBEsol, from moving each atom in a supercell at least 19 Å across. The potential itself relaxed the crystal, to 22.02 Å³ per atom, and every value here is for that structure, which DFT didn't relax. The potential has no electric fields, so a polar insulator's LO–TO splitting is missing, and the top of its spectrum may be too low.", "Stability: no mode is imaginary at the wavevectors that were calculated, and the interpolation finds none between them, though it can miss a weak instability to a uniform strain.", "At Γ the optical modes are at 167 (×3) cm⁻¹. The whole spectrum's top is 247 cm⁻¹.", "On the zone's boundary, where a wave doubles the cell, the lowest mode at each point is 81 cm⁻¹ at X and 115 cm⁻¹ at L. The softest has 56% of its kinetic energy on Cl and 44% on Na, and moves the atoms mostly across the wavevector. Na moves furthest.", "The spectrum has no gap wider than 6 cm⁻¹.", "The mean frequency is 141 cm⁻¹. By element it is 151 for Na and 132 for Cl. At 298 K the root-mean-square displacement along one axis is 0.145 Å for Na and 0.134 Å for Cl.", "The zero-point energy is 26.3 meV per atom, and the vibrational free energy, with it, is −32 meV per atom at 298 K, −175 at 600 K and −425 at 1000 K. At 298 K the entropy is 36.3 and the heat capacity at constant volume 23.9 J/(K·mol of atoms), which is 96% of 3R. These leave out anharmonicity, thermal expansion and any part of the electrons or spins.", "Along (ζ, 0, 0), ζ = 0: 0 (×3), 167 (×3); ζ = 1/4*: 40 (×2), 69, 171 (×2), 213; ζ = 1/2: 60 (×2), 131, 170 (×2), 205; ζ = 3/4*: 75 (×2), 155, 172, 172 (×2); ζ = 1: 81 (×2), 132, 174 (×2), 182.", "Along (ζ, ζ, 0), ζ = 0: as above; ζ = 1/4: 49, 64, 89, 157, 169, 242; ζ = 1/2: 92, 115, 137, 149, 174, 201; ζ = 3/4: 97, 121, 127, 161, 177, 180; ζ = 1: 81 (×2), 132, 174 (×2), 182.", "Along (ζ, ζ, ζ), ζ = 0: as above; ζ = 1/8*: 39 (×2), 55, 166 (×2), 216; ζ = 1/4*: 72 (×2), 101, 160 (×2), 246; ζ = 3/8*: 100 (×2), 147 (×2), 149, 223; ζ = 1/2: 115 (×2), 137 (×2), 168, 215."]}, "run_times": {"this_calculation": ["The learned potential PET-OMAD, relaxation, and finite-displacement phonons in a supercell (256 atoms, 12 displacements): 14 s on 4 vCPUs (AMD EPYC).", "phonopy, phonon spectrum and thermal properties from given force constants (2 atoms): 2 s on 4 vCPUs (AMD EPYC).", "phonopy, phonon dispersion from given force constants (2 atoms): 2 s on 4 vCPUs (AMD EPYC).", "Together these used 72 vCPU-seconds."]}}